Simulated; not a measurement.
{"formula": "KCuTiSeS2", "space_group": "P2_1/m", "property": "plasma frequency and Fermi velocity", "method": {"name": "r²SCAN", "program": "The DFT code and BoltzTraP2 26.3.1", "known_error": "In our tests on 28 metals, its plasma frequencies missed the measured ones by 13% in the median and were mostly too high, most of all in the magnets Fe and FeSn, at 1.7 and 2.6 times the measured."}, "notes": ["BoltzTraP2 interpolated the bands from 588 irreducible k-points. The sums over the Fermi surface are at 300 K, without spin–orbit coupling. The plasma frequency is Drude's, unscreened. All electrons are taken to have one mean free path λ, which isn't calculated. Correlations that make electrons heavier are left out.", "The remaining notes are on the crystal's structure and ground state.", "r²SCAN puts Cu's and Ag's filled d levels too high, so such a compound's gap is typically 0.6 to 1.1 eV too narrow, and can close."], "caution": "Some of these results are doubtful; see the notes after them.", "values": {"plasma_frequency_eV": 0.35, "rms_fermi_velocity_1e5_m_per_s": 1.28, "resistivity_times_mean_free_path_1e-16_ohm_m2": 566, "lowest_plasma_frequency_eV": 0.12, "highest_plasma_frequency_eV": 0.53, "resistivity_times_mean_free_path_along_best_axis_1e-16_ohm_m2": 268, "resistivity_times_mean_free_path_along_worst_axis_1e-16_ohm_m2": null}, "structure": {"cell": {"a": 8.21, "b": 3.656, "c": 9.285, "beta": 112.53}, "sites": [["K", "2e", 0.2263, 0.25, 0.244], ["Cu", "2e", 0.0809, 0.25, 0.6044], ["Ti", "2e", 0.6831, 0.25, 0.1577], ["Se", "2e", 0.754, 0.25, 0.4468], ["S", "2e", 0.1222, 0.25, 0.858], ["S", "2e", 0.5334, 0.25, 0.8683]], "relaxed_in": "r²SCAN", "starting_structure": "a calculated one from the Open Quantum Materials Database"}, "ground_state": {"method": "r²SCAN", "program": "dft", "energy_above_hull_meV_per_atom": 1, "magnetic_order": "none"}, "notes_on_the_results": {"notes": ["The plasma frequency is 0.53 eV along b, 0.27 at 6° from [101] and 0.12 at 2° from [10−1], with a root mean square of 0.35. On their own k-mesh, these sums have 0.061 states per eV and atom at the Fermi level.", "The resistivity times λ is 268 × 10⁻¹⁶ Ω m² along b, 803 at 8° from [101] and 3100 along [10−1], with a harmonic mean of 566. A product of over 999 isn't given as a value, since it is only rough, and the k-mesh's noise can make it far too low.", "A plasma frequency under 0.2 eV may be mostly the k-mesh's noise.", "In this method it has few carriers, whose number rests on a slight overlap of the bands, so these figures are only rough."]}, "run_times": {"this_property": ["r²SCAN single point with band energies, 5 runs (12 atoms, 168 k-points): from 12 s (bands at 84 k-points) to 32 s (bands at 320 k-points) on 16 vCPUs, summing to 1.7 min.", "BoltzTraP2, band interpolation and Boltzmann transport, 3 runs (12 atoms, 3 bands): from 2 s (225 irreducible k-points) to 4 s (588 irreducible k-points) on 4 vCPUs (AMD EPYC), summing to 9 s.", "Together these used 28 vCPU-minutes."]}}